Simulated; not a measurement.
{"subject": "A step of wet etching: the Hf–N bond of HfF₃–NHHf(OH)₃, attacked in water by HF₂⁻, with 3 further water molecules", "context": "The cluster is a free molecule that stands for one site of the oxidised surface of a nitride of Hf, with no lattice to hold it. A metal starts with at most four neighbours here, fewer than it has in many solids, and so may react far more easily than its film. Its levels include its uptake of water, which is taken to be fast, so they aren't like for like with a nonmetal's. It can take up only the case's own few waters, which it shares with any second metal, so it may still have too few. The etchant is met in buffered and dilute HF. Clusters and etchants are crossed systematically, so this needn't be a workable etch, and one step's rate isn't a film's etch rate.", "cluster_smiles": "[OH][Hf]([OH])([OH])[NH:2][Hf:1]([F])([F])[F]", "etchant_smiles": "[F-:3].F", "numbered_atoms": "1 is the centre, 2 leaves it, and 3 or an atom like it attacks. Protons on N, O, S and halogens are free to move, so the names are of the starting forms.", "total_charge": -1, "method": {"search": "A learned potential (OrbMol-v2), with a correction for the solvent that we fitted to DFT, searched at random for the complexes, intermediates and saddles, with protons passing directly or by way of the other molecules. It kept only paths on which the named etchant breaks the named bond, though a water may bind the centre too, and which leave the cluster's other bonds whole. So an attack by another of the molecules, on another bond or on a capping group may be faster. It also left out structures with a further bridge to a metal, which can be much lower. Most of that search ran on a quicker network that we taught to copy the potential, which then refined the lowest. A second search tried more of the waters on each metal, and other ways of sharing them and their protons, at the minima and saddles of the likelier paths, and a third did so again at those that then seemed to decide the barrier. DFT converged those that seemed clearly lower, and ωB97M-V chose among them. B3LYP-D4 binds each of a metal's ligands about 10 kJ/mol more weakly than ωB97M-V. That, and its liking for H₃O⁺, were then allowed for in choosing those forms, the paths and the side wells. All structures are closed shells, so no path by way of radicals, or of the solid's own electrons and holes, was searched.", "structures_and_vibrations": "B3LYP-D4 in PySCF, in a C-PCM continuum of water with SMD's radii (but at least 2 Å for metals), then converged the lowest candidates, followed each saddle downhill to both its ends by relaxations in short steps, and gave the vibrations, by differences of its forces. Its basis is def2-SVP on H to F, and def2-TZVP on heavier atoms without the main groups' f functions, with diffuse functions on N, chalcogens and halogens. Every structure, vibration and energy here is from DFT or beyond. ", "energies": "Final energies are single points by PySCF, in the def2-TZVPD basis with density fitting, in SMD's continuum of water at 25 °C, with SMD18's radii for Br and I and at least 2 Å for each metal. Elements past Kr have def2's scalar-relativistic core potentials, and there is no other relativity, no spin–orbit coupling and no counterpoise correction. The second continuum is C-PCM, with 1.2 times the van der Waals radii (1.32 Å for H, and at least 2.4 Å for metals) and no surface tensions. The values in a vacuum are on the same structures. There most ions with two or more negative charges don't bind their last electrons, which only the basis holds in. CCSD(T) is a composite estimate of its basis limit in a vacuum, with ωB97M-V's solvation energy added: Hartree–Fock in quadruple zeta, MP2's correlation extrapolated from triple and quadruple zeta (both by PySCF), and Psi4's DLPNO-CCSD(T) less its local MP2 in triple zeta, with its normal cut-offs, but for a tight one on pairs and looser ones on triples. The bases are jun-cc-pV(n+d)Z for H, B to F and Al to Cl, cc-pwCVnZ for the d block, and aug-cc-pwCVnZ less its highest diffuse shell for the heavier p block, with core potentials from Cu on. The d block's outer cores and the heavier p block's d shells are correlated, and other cores are frozen. On 14 small reactions of ours, the local approximation was 0.014 eV (0.6% of their mean size) from canonical CCSD(T) on average, and at most 0.04 eV (3%), and bound every complex a little too weakly.", "charges_and_bond_orders": "Charges, Wiberg's bond orders (both in intrinsic atomic orbitals) and frontier levels are ωB97M-V's in SMD. Atoms are numbered by their lines in that point's own structure, and angles are in degrees.", "free_energies": "A free energy adds to each method's energy the zero-point and thermal terms of a rigid rotor and harmonic oscillator, with Grimme's free-rotor entropy for soft modes, at 1 mol/L. Each state is the lowest arrangement that was found for it, with no symmetry number or entropy of conformers, so values are for one bond. Changes of conformer and of hydrogen bonds, the moves of protons away from an intermediate's centre or within the reactants' and products' complexes, and a metal's uptake of water are all taken to be fast.", "barriers_and_rates": "The barrier is the largest rise in free energy along the path, from the separate reactants, their complex, or any intermediate that is reached before that rise's top. B3LYP-D4, with estimated thermal terms, judges which minima off the path are so reached. But where such a minimum seemed deep enough to raise the barrier, and its way in lay within about 30 kJ/mol of that top, ωB97M-V at 25 °C settles it for all methods. Every method's barrier is along the path that is lowest by ωB97M-V, which needn't be its own lowest. Rates are Eyring's, with no tunnelling or recrossing. The continuum is that of pure water at 25 °C at every temperature, which is a rough stand-in for a hot or concentrated bath, and its own entropy is counted in the energy. Bringing molecules together costs a gas's entropy here, so a barrier from the separate reactants probably grows too fast with temperature, by roughly 15 kJ/mol in 100 K, and these rates give no reliable activation energy."}, "known_errors": "These calculations missed their check against measurements, in every method. On 31 measured rates of molecules in water, ωB97M-V's barriers are 13 kJ/mol (17%) off on average, which is over a hundredfold in rate. It orders 49 of 53 clearly different pairs of molecules' rates rightly, but its differences are about as far off as the measured ones are large. Against 19 etch rates of Si, Ge and their compounds, each taken as one site's barrier, it's 27 kJ/mol (30%) off, and orders only 16 of 21 clear pairs rightly, so it doesn't predict selectivities. Its 22 activation energies are 30 kJ/mol (51%) too low on average. No molecule tested an oxidation, fluoride's attack on Si, or any bond of Si or Ge but Si–O, and nothing tested HfO₂, ZrO₂, a low-k film or any III–V compound but AlN. For metals, ωB97M-V's barriers are 15 kJ/mol (29%) too low on average for eight exchanges on dissolved Al and Ga. Against nine etch rates of metals' oxides they are 44 (54%) too low, and order only 8 of 14 clear pairs rightly. In our own tests, three new searches in place of the one, with an earlier and less thorough way of following them up, moved 102 barriers by 4 kJ/mol (6%) on average, 13 of them by over 10, and by at most 26. Converging and vibrating the structures again in a triple-zeta basis on every atom moved 21 smaller cases' barriers by 1.2 kJ/mol (1.4%) on average, and by at most 4. The forces leave out the grid's response. Adding it, on a finer grid, moved 34 structures' free energies by 0.3 kJ/mol on average (0.4% of a typical barrier), and by at most 3.", "separate_reactants": {"about": "The zero of every level is the cluster alone at 1 mol/L, and the etchant together with its waters at 1 mol/L, each in the continuum. Its metal has taken up no more water there, so the other levels include any that it then binds. The etchant's waters are arranged as in a further search, for forms with fewer hydrogen bonds, whose softer vibrations lower the free energy. ", "cluster": {"centre": "Hf6", "centre's_charge": 1.99, "centre's_neighbours": [{"atoms": "Hf6–N5", "group": "NH(Hf), which leaves", "length_ang": 2.016, "bond_order": 1.01, "charge": -1.08, "hydrogen_bonds_accepted": 0}, {"atoms": "Hf6–F7", "group": "F", "length_ang": 1.961, "bond_order": 0.72, "charge": -0.56, "hydrogen_bonds_accepted": 0, "angle_from_the_leaving_atom": 107}, {"atoms": "Hf6–F8", "group": "F", "length_ang": 1.953, "bond_order": 0.76, "charge": -0.55, "hydrogen_bonds_accepted": 0, "angle_from_the_leaving_atom": 108}, {"atoms": "Hf6–F9", "group": "F", "length_ang": 1.96, "bond_order": 0.73, "charge": -0.56, "hydrogen_bonds_accepted": 0, "angle_from_the_leaving_atom": 108}], "highest_filled_eV": -9.815, "lowest_empty_eV": 0.48, "imaginary_modes_counted_as_real_per_cm": ["20i"]}, "etchant_with_its_waters": {"molecules": "HF₂⁻ + 3 H₂O", "highest_filled_eV": -11.33, "imaginary_modes_counted_as_real_per_cm": ["52i"]}}, "mechanism": "binding first: the metal takes a new group, beside its waters or in place of one, and the bond breaks afterwards", "lowest_path_found": [{"point": "the reactants' complex", "molecules": "Hf₂H₁₀NO₆F₃ + HF₂⁻", "free_energy_at_25_C_kJ_per_mol": {"ωB97M-V": -162.0, "PBE0-D3(BJ)": -142.0, "r²SCAN-D4": -162.9, "LC-ωPBE-D3(BJ)": -159.0, "ωB97M-V in C-PCM": -200.3}, "energy_without_thermal_terms_by_ωB97M-V_kJ_per_mol": -262.9, "centre": "Hf6", "centre's_charge": 1.93, "centre's_neighbours": [{"atoms": "Hf6–N5", "group": "NH₂(Hf), which leaves", "length_ang": 2.192, "bond_order": 0.6, "charge": -0.98, "hydrogen_bonds_accepted": 0}, {"atoms": "Hf6–F7", "group": "F", "length_ang": 1.998, "bond_order": 0.66, "charge": -0.59, "hydrogen_bonds_accepted": 0, "angle_from_the_leaving_atom": 87}, {"atoms": "Hf6–F8", "group": "F", "length_ang": 1.978, "bond_order": 0.71, "charge": -0.57, "hydrogen_bonds_accepted": 0, "angle_from_the_leaving_atom": 129}, {"atoms": "Hf6–F9", "group": "F", "length_ang": 2.038, "bond_order": 0.57, "charge": -0.59, "hydrogen_bonds_accepted": 1, "angle_from_the_leaving_atom": 83}, {"atoms": "Hf6–O14", "group": "OH", "length_ang": 2.0, "bond_order": 0.81, "charge": -0.84, "hydrogen_bonds_accepted": 1, "angle_from_the_leaving_atom": 109}]}, {"point": "saddle 1", "what": "Between the two ends of its descents, Hf6–F11 forms.", "unstable_mode_per_cm": "61i", "that_mode_mostly_changes": ["Hf6–F11"], "free_energy_at_25_C_kJ_per_mol": {"ωB97M-V": -133.9, "PBE0-D3(BJ)": -111.9, "r²SCAN-D4": -135.8, "LC-ωPBE-D3(BJ)": -135.0, "ωB97M-V in C-PCM": -179.3}, "energy_without_thermal_terms_by_ωB97M-V_kJ_per_mol": -237.6, "centre": "Hf6", "centre's_charge": 1.89, "centre's_neighbours": [{"atoms": "Hf6–N5", "group": "NH₂(Hf), which leaves", "length_ang": 2.258, "bond_order": 0.48, "charge": -0.98, "hydrogen_bonds_accepted": 0}, {"atoms": "Hf6–F7", "group": "F", "length_ang": 1.998, "bond_order": 0.67, "charge": -0.59, "hydrogen_bonds_accepted": 0, "angle_from_the_leaving_atom": 150}, {"atoms": "Hf6–F8", "group": "F", "length_ang": 2.023, "bond_order": 0.6, "charge": -0.59, "hydrogen_bonds_accepted": 1, "angle_from_the_leaving_atom": 84}, {"atoms": "Hf6–F9", "group": "F", "length_ang": 1.99, "bond_order": 0.67, "charge": -0.59, "hydrogen_bonds_accepted": 0, "angle_from_the_leaving_atom": 85}, {"atoms": "Hf6–F11", "group": "F", "length_ang": 3.398, "bond_order": 0.05, "charge": -0.71, "hydrogen_bonds_accepted": 2, "angle_from_the_leaving_atom": 82}, {"atoms": "Hf6–O14", "group": "OH", "length_ang": 1.964, "bond_order": 0.94, "charge": -0.83, "hydrogen_bonds_accepted": 0, "angle_from_the_leaving_atom": 103}]}, {"point": "intermediate 1", "what": "an intermediate with the bond whole, and a new group other than water on the metal", "molecules": "Hf₂H₁₁NO₆F₄ + F⁻", "free_energy_at_25_C_kJ_per_mol": {"ωB97M-V": -227.6, "PBE0-D3(BJ)": -197.4, "r²SCAN-D4": -223.3, "LC-ωPBE-D3(BJ)": -226.2, "ωB97M-V in C-PCM": -287.6}, "energy_without_thermal_terms_by_ωB97M-V_kJ_per_mol": -330.1, "centre": "Hf6", "centre's_charge": 1.83, "centre's_neighbours": [{"atoms": "Hf6–N5", "group": "NH₂(Hf), which leaves", "length_ang": 2.325, "bond_order": 0.41, "charge": -0.98, "hydrogen_bonds_accepted": 0}, {"atoms": "Hf6–F7", "group": "F", "length_ang": 2.014, "bond_order": 0.65, "charge": -0.6, "hydrogen_bonds_accepted": 0, "angle_from_the_leaving_atom": 174}, {"atoms": "Hf6–F8", "group": "F", "length_ang": 2.049, "bond_order": 0.55, "charge": -0.59, "hydrogen_bonds_accepted": 1, "angle_from_the_leaving_atom": 83}, {"atoms": "Hf6–F9", "group": "F", "length_ang": 2.009, "bond_order": 0.64, "charge": -0.61, "hydrogen_bonds_accepted": 0, "angle_from_the_leaving_atom": 89}, {"atoms": "Hf6–F11", "group": "F", "length_ang": 2.026, "bond_order": 0.61, "charge": -0.62, "hydrogen_bonds_accepted": 0, "angle_from_the_leaving_atom": 86}, {"atoms": "Hf6–O14", "group": "OH", "length_ang": 2.093, "bond_order": 0.61, "charge": -0.87, "hydrogen_bonds_accepted": 1, "angle_from_the_leaving_atom": 91}]}, {"point": "saddle 2", "what": "Between the two ends of its descents, Hf6–F10 forms and H22 moves from F10 to O13.", "unstable_mode_per_cm": "121i", "that_mode_mostly_changes": ["Hf6–F10"], "free_energy_at_25_C_kJ_per_mol": {"ωB97M-V": -204.6, "PBE0-D3(BJ)": -168.5, "r²SCAN-D4": -200.5, "LC-ωPBE-D3(BJ)": -198.3, "ωB97M-V in C-PCM": -267.4}, "energy_without_thermal_terms_by_ωB97M-V_kJ_per_mol": -305.7, "centre": "Hf6", "centre's_charge": 1.85, "centre's_neighbours": [{"atoms": "Hf6–N5", "group": "NH₂(Hf), which leaves", "length_ang": 2.251, "bond_order": 0.49, "charge": -1.0, "hydrogen_bonds_accepted": 0}, {"atoms": "Hf6–F7", "group": "F", "length_ang": 1.989, "bond_order": 0.69, "charge": -0.58, "hydrogen_bonds_accepted": 0, "angle_from_the_leaving_atom": 119}, {"atoms": "Hf6–F8", "group": "F", "length_ang": 2.011, "bond_order": 0.65, "charge": -0.6, "hydrogen_bonds_accepted": 0, "angle_from_the_leaving_atom": 148}, {"atoms": "Hf6–F9", "group": "F", "length_ang": 2.014, "bond_order": 0.63, "charge": -0.61, "hydrogen_bonds_accepted": 0, "angle_from_the_leaving_atom": 85}, {"atoms": "Hf6–F10", "group": "FH", "length_ang": 2.953, "bond_order": 0.09, "charge": -0.64, "hydrogen_bonds_accepted": 0, "angle_from_the_leaving_atom": 63}, {"atoms": "Hf6–F11", "group": "F", "length_ang": 2.047, "bond_order": 0.55, "charge": -0.58, "hydrogen_bonds_accepted": 1, "angle_from_the_leaving_atom": 97}, {"atoms": "Hf6–O12", "group": "OH₂", "length_ang": 2.281, "bond_order": 0.35, "charge": -0.73, "hydrogen_bonds_accepted": 0, "angle_from_the_leaving_atom": 74}], "other_changing_bonds": [{"atoms": "F10–H22", "length_ang": 1.128, "bond_order": 0.41}, {"atoms": "O13–H22", "length_ang": 1.22, "bond_order": 0.41}]}, {"point": "intermediate 2", "what": "an intermediate with the bond whole, and a new group other than water on the metal", "molecules": "Hf₂H₉NO₅F₅⁻ + H₂O", "free_energy_at_25_C_kJ_per_mol": {"ωB97M-V": -268.6, "PBE0-D3(BJ)": -233.2, "r²SCAN-D4": -259.1, "LC-ωPBE-D3(BJ)": -262.5, "ωB97M-V in C-PCM": -335.9}, "energy_without_thermal_terms_by_ωB97M-V_kJ_per_mol": -368.6, "centre": "Hf6", "centre's_charge": 1.86, "centre's_neighbours": [{"atoms": "Hf6–N5", "group": "NH₂(Hf), which leaves", "length_ang": 2.294, "bond_order": 0.45, "charge": -1.01, "hydrogen_bonds_accepted": 0}, {"atoms": "Hf6–F7", "group": "F", "length_ang": 2.004, "bond_order": 0.64, "charge": -0.61, "hydrogen_bonds_accepted": 0, "angle_from_the_leaving_atom": 89}, {"atoms": "Hf6–F8", "group": "F", "length_ang": 2.053, "bond_order": 0.54, "charge": -0.59, "hydrogen_bonds_accepted": 1, "angle_from_the_leaving_atom": 89}, {"atoms": "Hf6–F9", "group": "F", "length_ang": 2.007, "bond_order": 0.64, "charge": -0.61, "hydrogen_bonds_accepted": 0, "angle_from_the_leaving_atom": 90}, {"atoms": "Hf6–F10", "group": "F", "length_ang": 2.055, "bond_order": 0.54, "charge": -0.59, "hydrogen_bonds_accepted": 1, "angle_from_the_leaving_atom": 84}, {"atoms": "Hf6–F11", "group": "F", "length_ang": 2.015, "bond_order": 0.65, "charge": -0.6, "hydrogen_bonds_accepted": 0, "angle_from_the_leaving_atom": 176}]}, {"point": "saddle 3", "what": "Between the two ends of its descents, Hf6–N5 breaks.", "unstable_mode_per_cm": "78i", "that_mode_mostly_changes": ["N5–Hf6"], "free_energy_at_25_C_kJ_per_mol": {"ωB97M-V": -202.3, "PBE0-D3(BJ)": -162.2, "r²SCAN-D4": -195.4, "LC-ωPBE-D3(BJ)": -190.2, "ωB97M-V in C-PCM": -266.4}, "energy_without_thermal_terms_by_ωB97M-V_kJ_per_mol": -297.4, "centre": "Hf6", "centre's_charge": 1.87, "centre's_neighbours": [{"atoms": "Hf6–N5", "group": "NH₂(Hf), which leaves", "length_ang": 3.294, "bond_order": 0.08, "charge": -0.97, "hydrogen_bonds_accepted": 0}, {"atoms": "Hf6–F7", "group": "F", "length_ang": 2.033, "bond_order": 0.59, "charge": -0.63, "hydrogen_bonds_accepted": 0, "angle_from_the_leaving_atom": 134}, {"atoms": "Hf6–F8", "group": "F", "length_ang": 2.051, "bond_order": 0.54, "charge": -0.59, "hydrogen_bonds_accepted": 1, "angle_from_the_leaving_atom": 92}, {"atoms": "Hf6–F9", "group": "F", "length_ang": 2.022, "bond_order": 0.6, "charge": -0.62, "hydrogen_bonds_accepted": 0, "angle_from_the_leaving_atom": 62}, {"atoms": "Hf6–F10", "group": "F", "length_ang": 2.004, "bond_order": 0.66, "charge": -0.6, "hydrogen_bonds_accepted": 0, "angle_from_the_leaving_atom": 144}, {"atoms": "Hf6–F11", "group": "F", "length_ang": 2.002, "bond_order": 0.64, "charge": -0.61, "hydrogen_bonds_accepted": 0, "angle_from_the_leaving_atom": 74}, {"atoms": "Hf6–O12", "group": "OH₂", "length_ang": 2.277, "bond_order": 0.35, "charge": -0.74, "hydrogen_bonds_accepted": 0, "angle_from_the_leaving_atom": 61}]}, {"point": "the products' complex", "molecules": "HfH₉NO₅ + HfH₂OF₅⁻", "free_energy_at_25_C_kJ_per_mol": {"ωB97M-V": -327.2, "PBE0-D3(BJ)": -291.7, "r²SCAN-D4": -323.6, "LC-ωPBE-D3(BJ)": -322.9, "ωB97M-V in C-PCM": -393.6}, "energy_without_thermal_terms_by_ωB97M-V_kJ_per_mol": -426.2, "centre": "Hf6", "centre's_charge": 1.88, "centre's_neighbours": [{"atoms": "Hf6–N5", "group": "NH₃(Hf), which leaves", "length_ang": 6.521, "bond_order": 0, "charge": -0.81, "hydrogen_bonds_accepted": 0}, {"atoms": "Hf6–F7", "group": "F", "length_ang": 2.01, "bond_order": 0.63, "charge": -0.61, "hydrogen_bonds_accepted": 0}, {"atoms": "Hf6–F8", "group": "F", "length_ang": 2.002, "bond_order": 0.64, "charge": -0.61, "hydrogen_bonds_accepted": 0}, {"atoms": "Hf6–F9", "group": "F", "length_ang": 2.044, "bond_order": 0.55, "charge": -0.59, "hydrogen_bonds_accepted": 1}, {"atoms": "Hf6–F10", "group": "F", "length_ang": 1.993, "bond_order": 0.67, "charge": -0.59, "hydrogen_bonds_accepted": 0}, {"atoms": "Hf6–F11", "group": "F", "length_ang": 2.036, "bond_order": 0.57, "charge": -0.6, "hydrogen_bonds_accepted": 1}, {"atoms": "Hf6–O12", "group": "OH₂", "length_ang": 2.214, "bond_order": 0.4, "charge": -0.74, "hydrogen_bonds_accepted": 0}]}], "barrier": {"at_25_C_kJ_per_mol": {"ωB97M-V": 66.3, "PBE0-D3(BJ)": 71.0, "r²SCAN-D4": 63.7, "LC-ωPBE-D3(BJ)": 72.3, "ωB97M-V in C-PCM": 69.5}, "range_over_the_methods_kJ_per_mol": 8.6, "that_range_as_percent_of_ωB97M-V's_barrier": 13, "by_ωB97M-V_it_runs": "from intermediate 2 to saddle 3", "its_parts_by_ωB97M-V_kJ_per_mol": {"energy_in_a_vacuum": 144.7, "the_continuum": -73.6, "zero_point_energy": -5.2, "thermal_enthalpy": 0.1, "minus_T_times_entropy": 0.3}, "the_same_rise_by_the_structures'_B3LYP-D4_kJ_per_mol": 68.3}, "rates": [{"celsius": 25, "barrier_by_ωB97M-V_kJ_per_mol": 66.3, "log10_of_the_rate_per_second_with_1_mol_per_L_of_etchant": {"ωB97M-V": 1.2, "PBE0-D3(BJ)": 0.3, "r²SCAN-D4": 1.6, "LC-ωPBE-D3(BJ)": 0.1, "ωB97M-V in C-PCM": 0.6}}, {"celsius": 80, "barrier_by_ωB97M-V_kJ_per_mol": 66.2, "log10_of_the_rate_per_second_with_1_mol_per_L_of_etchant": {"ωB97M-V": 3.1, "PBE0-D3(BJ)": 2.4, "r²SCAN-D4": 3.5, "LC-ωPBE-D3(BJ)": 2.2, "ωB97M-V in C-PCM": 2.6}}], "net_reaction": {"about": "That bond's reaction with the neutral reagent, between separate molecules in the continuum with no explicit water, each at 1 mol/L but for water, which is pure. Against eight measured equilibria, ωB97M-V's net reactions are 28 kJ/mol (109%) too favourable for the four in which HF replaces a borate's OH, and 6 (47%) off on average for the rest. Against the NBS tables (Wagman et al., J. Phys. Chem. Ref. Data 11, Suppl. 2, 1982), ωB97M-V in SMD hydrates a lone HF 14 kJ/mol (43%) too weakly, and a water 4 kJ/mol (16%) too strongly, which by itself makes the side with HF too high.", "smiles": "F + [OH][Hf]([OH])([OH])[NH][Hf]([F])([F])[F] >> [F][Hf]([F])([F])[F] + [NH2][Hf]([OH])([OH])[OH]", "free_energy_at_25_C_kJ_per_mol": {"ωB97M-V": -99.7, "PBE0-D3(BJ)": -94.6, "r²SCAN-D4": -101.2, "LC-ωPBE-D3(BJ)": -103.4, "CCSD(T)": -96.3, "ωB97M-V in C-PCM": -91.0}, "energy_without_thermal_terms_by_ωB97M-V_kJ_per_mol": -88.9}, "other_saddles_or_held_points": {"about": "These are the structures' own B3LYP-D4 energies, with no thermal terms, above the reactants' complex. None is on the paths above.", "list": [{"between": ["the products' complex", "intermediate 1"], "is_a_saddle": true, "energy_kJ_per_mol": 3.7, "changing_bonds_ang": ["N–Hf 3.50"]}]}, "starts_in_the_search": 10813, "series": ["MF₃–NHM(OH)₃, in which what changes is the element M", "HfF₃–NHHf(OH)₃ with each etchant"], "structures_ang": {"the separate cluster": ["O 0.886 1.630 2.138", "Hf 0.074 0.050 1.242", "O 1.370 -1.406 0.851", "O -1.436 -0.748 2.262", "N -0.527 0.659 -0.649", "Hf -0.089 -0.251 -2.394", "F 1.864 -0.244 -2.573", "F -0.951 0.763 -3.823", "F -0.723 -2.101 -2.276", "H 0.662 1.990 3.008", "H 2.325 -1.301 0.741", "H -2.381 -0.569 2.154", "H -1.074 1.528 -0.682"], "the reactants' complex": ["O -0.991 -1.270 -0.028", "Hf -1.010 0.862 0.820", "O -1.448 0.001 2.591", "O 1.135 0.328 1.375", "N 0.229 1.592 -1.016", "Hf 1.148 0.247 -2.482", "F -0.030 1.102 -3.850", "F 2.746 0.542 -3.611", "F 2.395 -0.183 -0.929", "F 0.032 -3.070 1.631", "F 0.966 -1.608 3.121", "O -0.987 2.750 1.526", "O -2.773 1.014 -0.143", "O 0.184 -1.506 -2.457", "H -0.626 -1.449 -0.933", "H -0.824 -0.566 3.072", "H 1.720 0.071 0.625", "H -0.396 2.250 -1.494", "H -0.616 -1.967 0.567", "H -0.944 3.549 0.983", "H 0.494 -2.395 2.373", "H -3.177 0.285 -0.634", "H 1.192 -0.392 2.059", "H 0.619 -2.365 -2.562", "H 0.964 2.177 -0.601"], "saddle 1": ["O -0.951 -1.619 0.231", "Hf -1.031 0.568 0.758", "O -1.503 -0.305 2.749", "O 1.099 0.104 1.369", "N -0.254 0.802 -1.332", "Hf 1.793 0.225 -2.091", "F 3.478 -0.832 -1.902", "F 2.449 1.431 -0.606", "F 0.871 -1.379 -2.824", "F -2.071 -2.611 2.306", "F 1.506 -2.110 0.361", "O -0.620 2.426 1.350", "O -2.919 0.765 0.317", "O 2.039 1.411 -3.638", "H 0.011 -1.948 0.206", "H -0.809 -0.242 3.424", "H 1.376 -0.824 1.013", "H -0.935 0.357 -1.958", "H -1.408 -2.154 0.950", "H 0.214 2.781 1.688", "H -1.773 -1.326 2.666", "H -3.857 0.762 0.107", "H 1.725 0.729 0.949", "H 1.908 1.180 -4.569", "H -0.338 1.808 -1.523"], "intermediate 1": ["O 1.504 0.981 -0.454", "Hf -0.751 1.133 -0.370", "O -2.709 0.815 -0.300", "O -0.370 1.803 -2.474", "N -0.320 0.178 1.587", "Hf 0.534 -1.951 1.966", "F 1.452 -3.700 2.356", "F 2.090 -1.276 0.816", "F -1.134 -2.389 2.996", "F 1.983 1.368 -2.901", "F 1.376 -1.157 3.629", "O -0.581 -0.815 -1.487", "O -0.779 3.030 0.219", "O -0.349 -2.676 0.212", "H 1.864 0.148 -0.066", "H -3.235 0.027 -0.492", "H -0.588 2.731 -2.648", "H -1.182 0.240 2.140", "H 1.856 1.079 -1.398", "H 0.136 -0.889 -2.137", "H -0.496 -1.628 -0.852", "H -0.153 3.760 0.127", "H 0.628 1.655 -2.770", "H -1.118 -3.263 0.228", "H 0.341 0.795 2.074"], "saddle 2": ["O 0.633 1.539 1.556", "Hf -0.238 1.592 -0.335", "O 0.637 3.201 -1.216", "O -1.922 2.584 0.100", "N -1.213 -0.400 0.320", "Hf -0.190 -2.389 0.575", "F -0.773 -3.937 -0.528", "F 0.991 -3.579 1.686", "F -1.689 -2.795 1.857", "F -1.018 -1.668 -2.166", "F 1.434 -1.980 -0.602", "O 0.764 -0.995 2.108", "O -0.706 0.656 -2.215", "O 1.813 0.586 -0.806", "H 0.179 2.019 2.264", "H 1.450 3.211 -1.738", "H -2.106 3.521 -0.050", "H -2.015 -0.580 -0.293", "H 2.532 0.843 -0.208", "H 1.604 -1.258 2.511", "H 0.778 0.011 1.962", "H -0.858 -0.554 -2.238", "H -0.231 0.953 -3.005", "H 1.769 -0.405 -0.769", "H -1.625 -0.176 1.232"], "intermediate 2": ["O 2.547 -1.207 -0.449", "Hf 0.867 -0.895 0.724", "O 0.257 -2.762 1.109", "O 1.784 -0.605 2.472", "N -1.085 0.106 1.391", "Hf -2.619 1.487 0.389", "F -4.046 0.144 0.807", "F -2.273 0.517 -1.387", "F -2.893 2.428 2.140", "F -0.981 2.663 -0.008", "F -3.845 2.770 -0.566", "O 1.930 -0.598 -2.964", "O -0.159 -0.994 -1.301", "O 1.244 1.305 0.142", "H 3.423 -0.995 -0.095", "H -0.196 -3.371 0.511", "H 2.241 0.159 2.846", "H -1.623 -0.676 1.785", "H 1.798 1.436 -0.643", "H 2.348 -0.848 -2.093", "H 2.132 -1.326 -3.569", "H -0.969 -0.437 -1.429", "H 0.446 -0.830 -2.070", "H 0.455 1.898 0.040", "H -0.783 0.633 2.220"], "saddle 3": ["O -0.755 1.525 -0.772", "Hf 0.138 -0.165 -1.612", "O 1.529 -1.545 -2.101", "O -0.875 -0.221 -3.366", "N -1.027 -1.364 -0.366", "Hf -0.629 -0.642 2.823", "F -1.502 0.681 4.097", "F 0.937 0.613 2.403", "F 0.502 -2.126 2.044", "F 0.095 -1.341 4.556", "F -2.263 -1.791 2.702", "O -1.746 0.830 1.494", "O 1.781 0.447 -0.074", "O 1.471 1.482 -2.772", "H -0.342 2.398 -0.736", "H 2.445 -1.720 -1.853", "H -1.641 0.334 -3.565", "H -2.027 -1.239 -0.208", "H 1.682 1.257 -3.692", "H -1.357 1.144 0.599", "H -2.009 1.623 1.987", "H 2.554 -0.139 -0.046", "H 1.489 0.560 0.866", "H 2.322 1.698 -2.356", "H -0.769 -2.298 -0.053"], "the products' complex": ["O -0.596 -0.678 -1.194", "Hf -1.601 -0.134 0.570", "O -3.437 0.029 -0.264", "O -2.183 -0.198 2.516", "N -1.847 -2.528 0.709", "Hf 2.903 1.575 -1.059", "F 4.110 0.526 -2.276", "F 2.893 3.126 -2.326", "F 2.574 -0.117 0.038", "F 4.448 2.190 0.038", "F 1.632 2.558 0.192", "O 1.134 0.851 -2.177", "O 0.463 -0.693 1.488", "O -1.015 1.789 0.440", "H -0.380 -1.585 -1.448", "H -4.257 0.067 0.247", "H -2.102 -0.894 3.180", "H -2.661 -2.789 1.271", "H 0.405 0.211 -1.774", "H -1.966 -2.982 -0.201", "H -0.091 2.099 0.375", "H 1.274 -0.479 0.959", "H 0.628 -0.380 2.391", "H 0.706 1.407 -2.845", "H -1.037 -2.972 1.150"]}, "run_times": ["search by a learned potential (OrbMol-v2) plus a model of solvation (25 atoms): 591 s on 32 vCPUs (AMD EPYC).", "convergence of saddles, with the descents to their ends, by B3LYP-D4 in C-PCM water, in PySCF, 5 runs (25 atoms): 774 to 1,364 s each on 16 vCPUs (AMD EPYC, Intel Xeon).", "relaxation of the lowest candidates by B3LYP-D4 in C-PCM water, in PySCF, 5 runs (25 atoms): 409 to 988 s each on 16 vCPUs (AMD EPYC, Intel Xeon).", "search by a learned potential (OrbMol-v2) plus a model of solvation, 7 runs (10 to 25 atoms): 53 to 1,315 s each on 16 vCPUs (AMD EPYC, Intel Xeon).", "vibrations by B3LYP-D4 in C-PCM water, in PySCF, 7 runs (25 atoms): 639 to 1,091 s each on 32 vCPUs (AMD EPYC, Intel Xeon).", "def2-TZVPD single points in PySCF, in four functionals in SMD water, and in ωB97M-V also in C-PCM and a vacuum, 9 runs (25 atoms): 706 to 1,291 s each on 8 vCPUs (AMD EPYC, Intel Xeon).", "relaxation of the lowest candidates by B3LYP-D4 in C-PCM water, in PySCF (13 atoms): 406 s on 8 vCPUs (AMD EPYC).", "vibrations by B3LYP-D4 in C-PCM water, in PySCF (13 atoms): 249 s on 16 vCPUs (AMD EPYC).", "relaxation of the lowest candidates by B3LYP-D4 in C-PCM water, in PySCF, 8 runs (2 to 12 atoms): 12 to 279 s each on 4 vCPUs (AMD EPYC, Intel Xeon).", "vibrations by B3LYP-D4 in C-PCM water, in PySCF, 7 runs (2 to 12 atoms): 7 to 259 s each on 4 vCPUs (AMD EPYC, Intel Xeon).", "def2-TZVPD single points in PySCF, in four functionals in SMD water, and in ωB97M-V also in C-PCM and a vacuum, 7 runs (2 to 13 atoms): 11 to 465 s each on 4 vCPUs (AMD EPYC, Intel Xeon).", "search by a learned potential (OrbMol-v2) plus a model of solvation, 3 runs (2 to 10 atoms): 11 to 248 s each on 4 vCPUs (AMD EPYC)."]}